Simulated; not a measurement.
{"formula": "CuAu3F9", "space_group": "C222_1", "property": "relaxed structure and formation energy", "method": {"name": "r²SCAN", "program": "our DFT code", "known_error": "On oxides and halides in our tests, it missed measured formation enthalpies by 0.07 eV per atom and volumes by 1% on average. Its competing phases and elements may have used any of our builds. Put on one zero, their energies agreed within 0.13 meV per atom in nine of ten, but about one magnetic run in fifty ended in another state."}, "notes": ["A learned potential took the relaxation's first steps, and DFT finished it. No distortion of lower symmetry was looked for, except any that an order of spins or orbitals brings, so the crystal may be unstable against one.", "The values with spin–orbit coupling rest on a further run, with no atom moved and the spins started along c. All the others leave it out. In our tests on six compounds, our DFT code and VASP differed by 0.01 eV per atom on average in the coupling's effect on the formation energy.", "The hull is built from a list of measured and predicted phases of these elements, in the same method. Most of those were relaxed by a learned potential and then loosely by DFT, which in a few left the potential's cell as it was.", "In our tests the cohesive energies of 22 transition metals missed by 0.4 eV per atom on average, and a compound carries its elements' errors in proportion.", "A label such as Au1 counts that element's sites, in the structure's order.", "The formation energy is relative to fcc Cu, fcc Au and F₂ molecules.", "Our list of phases has no other structure of this formula, so none was compared.", "r²SCAN can choose the wrong magnetic order, or give one to a crystal that really has none."], "caution": "Some of these results are doubtful; see the notes after them.", "structure": {"cell": {"a": 9.136, "b": 12.258, "c": 6.788}, "sites": [["Cu", "4a", 0.2452, 0, 0], ["Au", "4a", 0.7507, 0, 0], ["Au", "8c", 0.0075, 0.2527, 0.5586], ["F", "4b", 0, 0.2811, 0.25], ["F", "8c", 0.0588, 0.1035, -0.0041], ["F", "8c", 0.0797, 0.4028, 0.5829], ["F", "8c", 0.2432, 0.1429, 0.3841], ["F", "8c", 0.2453, 0.4297, 0.2546]], "relaxed_in": "r²SCAN", "before_relaxation": {"source": "a calculated one from the Alexandria database", "space_group": "C222_1", "cell": {"a": 9.364, "b": 12.441, "c": 7}, "sites": [["Cu", "4a", 0.244, 0, 0], ["Au", "4a", 0.75, 0, 0], ["Au", "8c", 0.0071, 0.2528, 0.5563], ["F", "4b", 0, 0.2844, 0.25], ["F", "8c", 0.0676, 0.1056, 0.0024], ["F", "8c", 0.0887, 0.4007, 0.5861], ["F", "8c", 0.2453, 0.147, 0.3999], ["F", "8c", 0.2465, 0.4327, 0.2538]]}}, "values": {"formation_energy_eV_per_atom": -1.213, "energy_above_hull_meV_per_atom": 65, "cohesive_energy_eV_per_atom": 2.91, "band_gap_eV": 0.67, "gap_is_direct": false, "least_direct_gap_eV": 0.69, "density_g_per_cm3": 7.21, "volume_Å3_per_atom": 14.62, "magnetic_order": "ferromagnetic", "kind_of_order_is_decided_in_this_method": false, "net_moment_μB_per_formula_unit": 1.0, "formation_energy_with_spin_orbit_eV_per_atom": -1.23, "band_gap_with_spin_orbit_eV": 0.69, "dimensions_of_bonding": 3, "is_polar": false, "nearest_neighbours_Å": {"Cu–F": 1.88, "Au–F": 1.92}, "neighbours": {"Cu": "6 F (2 at 1.88, 2 at 2.07 and 2 at 2.12 Å)", "Au1": "4 F (2 at 1.92 and 2 at 1.93 Å) [AuF₄ square]", "Au2": "5 F (3 at 1.96 to 2.12 and 2 at 2.76 to 2.80 Å) and 1 Au at 2.60 Å [1 more F at 3.15 Å]", "F1": "2 Au at 2.12 Å (161° apart)", "F2 and F3": "1 Au at 1.96 Å and 1 Cu at 2.07 to 2.12 Å (Au–F–Cu 141 to 144°)", "F4": "3 Au (1 at 1.92, 1 at 2.76 and 1 at 2.80 Å)", "F5": "1 Cu at 1.88 Å and 1 Au at 1.93 Å (Cu–F–Au 126°)"}, "shortest_distances_of_other_pairs_Å": {"Cu–Au": 3.39}, "lowest_mixture_of_other_formulas": [{"formula": "CuAu2F8", "space_group": "P2_1/c", "share_of_atoms": 0.846, "formation_energy_eV_per_atom": -1.369, "structure_is_by_analogy": true}, {"formula": "Au3F8", "space_group": "P2_1/c", "share_of_atoms": 0.106, "formation_energy_eV_per_atom": -1.132, "structure_is_from": "the Materials Project"}, {"formula": "Au", "share_of_atoms": 0.048}], "energy_above_that_mixture_meV_per_atom": 65}, "notes_on_the_results": {"notes": ["The lowest orders that were compared lie within 1 meV per magnetic atom of each other, so in this method the crystal would order only below about 10 K, if at all, unless other pairs of spins couple more strongly.", "Through its 6 F, Cu shares corners with 6 Au. Through its 4 F, Au1 shares corners with 2 Cu and 4 Au (Au–F–Au 107 to 110°). Through its 5 F, Au2 shares corners with 2 Cu and 5 Au (Au–F–Au 107 to 161°).", "The magnetic order is undecided, since the lowest states are too close to rank with confidence.", "The band gap is indirect, from a point near k = (0, 0, 0.31) to a point near k = (0.04, 0.06, 0.41). At their nearest, the two edges' k-points lie 0.10 Å⁻¹ apart. Both edges of the gap belong to the minority spin. The least direct gap within one spin lies at a point near k = (0.04, 0, 0.39). Here k is in the reciprocal axes of the conventional cell.", "Without a U, the gap in r²SCAN of a compound with moments on an open d shell can be several times too narrow."]}, "run_times": {"relaxation_and_ground_state": ["The learned potential PET-MAD, first guess at the structure, which DFT may not use (26 atoms): 18 s on 4 vCPUs (AMD EPYC).", "Our DFT code, r²SCAN single point, 2 runs (26 atoms): 30 s (75 k-points, light settings) and 55 s (36 k-points, spin-polarised) on 4 vCPUs (AMD EPYC).", "Our DFT code, r²SCAN single point, 12 runs (spin-polarised): from 17 s (26 atoms, 72 k-points, light settings) to 53 s (52 atoms, 32 k-points, light settings) on 16 vCPUs, summing to 6.7 min.", "Our DFT code, r²SCAN relaxation (26 atoms, 75 k-points, spin-polarised, 7 steps): 52 s on 16 vCPUs (AMD EPYC).", "Our DFT code, r²SCAN single point with band energies, 4 runs (26 atoms, spin-polarised): from 26 s (36 k-points, bands at 19 k-points) to 49 s (96 k-points, bands at 63 k-points) on 16 vCPUs (AMD EPYC), summing to 2.5 min.", "Our DFT code, r²SCAN+SOC single point with band energies (26 atoms, 36 k-points, bands at 19 k-points): 44 s on 16 vCPUs (AMD EPYC).", "Together these used 3.0 vCPU-hours."]}}